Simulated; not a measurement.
{"formula": "CuMo2SbO8", "space_group": "C2/c", "property": "Seebeck coefficient against doping and temperature", "of": {"carriers": "holes"}, "method": {"name": "Boltzmann equation at a constant relaxation time, on HSE06's bands with spin–orbit coupling, as our own script fitted them to its levels and r²SCAN's", "program": "The DFT code and BoltzTraP2 26.3.1", "known_error": "In our tests on 16 doped crystals with gaps under 1 eV in r²SCAN, it missed 66 measured coefficients by 20 μV/K in the median, and nine in ten by under 70. Our checks add no k-points between the lines that a note describes, so a value can occasionally be off by several times what they show, above all where many bands cross near an edge, as in a supercell."}, "notes": ["Each mass is that of one parabolic band with as many holes and the same conductivity or Seebeck coefficient. Those are of the holes alone, and count the undoped crystal's own among them.", "The values without an axis are for grains of all orientations side by side. In so low a symmetry the axes are the conductivity's principal ones, which are found anew at each doping and temperature.", "While one sign of carrier conducts, the coefficient depends on how the relaxation time changes with energy, and not on its length. The second set of values has scattering in proportion to the density of states, which in doped crystals missed measurements by more, nearly always falling short, and sometimes had the wrong sign.", "Doping only moves the Fermi level in the static crystal's bands, which is crude at 10²¹ per cm³. Phonon drag and polarons are left out, and whether the crystal can be so doped or so heated isn't calculated.", "The remaining notes are on the crystal's structure and ground state.", "r²SCAN binds monovalent Cu in oxides too weakly against divalent Cu and the metal, by about 0.1 eV for each Cu atom in our test against measurement. So it makes Cu₂O unstable against CuO and Cu, though the real one is stable.", "r²SCAN puts Cu's and Ag's filled d levels too high, so such a compound's gap is typically 0.8 to 1.5 eV too narrow, and can close."], "caution": "Some of these results are doubtful; see the notes after them.", "structure": {"cell": {"a": 21.811, "b": 4.907, "c": 5.561, "beta": 100.56}, "sites": [["Cu", "4c", 0.25, 0.25, 0], ["Mo", "8f", 0.1379, 0.2425, 0.2758], ["Sb", "4e", 0, 0.6915, 0.25], ["O", "8f", 0.0525, 0.4108, 0.1179], ["O", "8f", 0.1049, 0.0365, 0.4834], ["O", "8f", 0.1613, 0.4583, 0.9512], ["O", "8f", 0.2112, 0.0823, 0.2802]], "relaxed_in": "r²SCAN", "starting_structure": "a measured one from the Crystallography Open Database"}, "values": {"net_doping_per_cm3": [1e+18, 1e+19, 1e+20, 1e+21], "seebeck_coefficient_microvolt_per_K": {"300 K": [771, 572, 374, 172], "600 K": [805, 606, 408, 206], "900 K": [418, 615, 421, 219]}, "seebeck_coefficient_with_scattering_by_density_of_states_microvolt_per_K": {"300 K": [777, 579, 381, 185], "600 K": [821, 622, 424, 223], "900 K": [-50, 616, 434, 232]}, "seebeck_coefficient_by_axis_microvolt_per_K": {"best conducting": {"300 K": [769, 570, 371, 168], "600 K": [802, 603, 404, 202], "900 K": [256, 609, 418, 216]}, "second": {"300 K": [765, 566, 367, 160], "600 K": [788, 589, 390, 186], "900 K": [454, 635, 441, 239]}, "third": {"300 K": [785, 587, 389, 195], "600 K": [830, 632, 433, 233], "900 K": [702, 602, 405, 202]}}, "conductivity_over_relaxation_time_1e18_per_ohm_m_s": {"300 K": [0.0016, 0.016, 0.16, 1.4], "600 K": [0.00094, 0.0094, 0.093, 0.85], "900 K": [0.00085, 0.0066, 0.065, 0.61]}, "conductivity_over_relaxation_time_by_axis_1e18_per_ohm_m_s": {"best conducting": {"300 K": [0.0022, 0.022, 0.22, 1.9], "600 K": [0.0012, 0.012, 0.12, 1.1], "900 K": [0.0012, 0.0084, 0.083, 0.77]}, "second": {"300 K": [0.0017, 0.017, 0.16, 1.4], "600 K": [0.00086, 0.0085, 0.085, 0.75], "900 K": [0.00074, 0.0058, 0.057, 0.55]}, "third": {"300 K": [0.0011, 0.011, 0.11, 0.94], "600 K": [0.00074, 0.0074, 0.074, 0.7], "900 K": [0.0006, 0.0055, 0.055, 0.49]}}, "undoped_seebeck_coefficient_microvolt_per_K": {"900 K": -769}, "undoped_seebeck_coefficient_with_scattering_by_density_of_states_microvolt_per_K": {"900 K": -845}, "undoped_seebeck_coefficient_by_axis_microvolt_per_K": {"best conducting": {"900 K": -826}, "second": {"900 K": -758}, "third": {"900 K": -262}}, "undoped_conductivity_over_relaxation_time_1e18_per_ohm_m_s": {"900 K": 0.0012}, "undoped_conductivity_over_relaxation_time_by_axis_1e18_per_ohm_m_s": {"best conducting": {"900 K": 0.0024}, "second": {"900 K": 0.001}, "third": {"900 K": 0.00024}}, "undoped_carriers_of_each_sign_per_cm3": {"900 K": 1.6e+17}, "fermi_level_below_the_valence_band_top_eV": {"300 K": [-0.19, -0.14, -0.08, -0.01], "600 K": [-0.43, -0.31, -0.19, -0.06], "900 K": [-0.67, -0.49, -0.31, -0.12]}, "conductivity_mass_in_electron_masses": {"300 K": [17, 17, 17, 20], "600 K": [30, 30, 30, 33], "900 K": [43, 43, 43, 47]}, "seebeck_mass_in_electron_masses": {"300 K": [8.6, 8.6, 8.5, 7.5], "600 K": [5.6, 5.6, 5.5, 5.1], "900 K": [4.1, 4.1, 4.1, 3.8]}, "highest_power_factor_over_relaxation_time_1e10_W_per_m_K2_s": {"300 K": 4.3, "600 K": 3.6, "900 K": 2.9}, "doping_at_that_power_factor_per_cm3": {"300 K": 7e+20, "600 K": 1e+21, "900 K": 1e+21}, "seebeck_coefficient_at_that_power_factor_microvolt_per_K": {"300 K": 199, "600 K": 206, "900 K": 219}, "gap_of_these_bands_eV": 1.51}, "ground_state": {"method": "r²SCAN", "program": "dft", "energy_above_hull_meV_per_atom": 4, "magnetic_order": "none"}, "notes_on_the_results": {"notes": ["The holes are so heavy that they may hop rather than move in bands, which the calculation assumes.", "The bands are r²SCAN's, corrected by a fit to HSE06's own levels at 36 k-points. Near the edges the fit misses a point that is left out of it by about 6 meV, on average.", "The bands have a gap of 1.51 eV, against a gap of 0.75 eV in r²SCAN with spin–orbit coupling.", "Within 0.3 eV of their top, the valence bands have maxima at a point near k = (0.57, 0, 0.28) (2 valleys), at the zone-boundary point k = (0.5, 0.5, 0) (one valley, 0.01 eV lower), at the zone-boundary point k = (0.5, 0.5, 0) (one valley, 0.06 eV lower) and at the zone-boundary point k = (0, 0, 0.5) (one valley, 0.09 eV lower). Here k is in the reciprocal axes of the conventional cell. Valleys with a barrier of under 15 meV between them count as one. Where two bands cross, the interpolation can make the crossing look like a valley.", "The sums count the calculated bands' states within 1.2 eV of the band edges, with BoltzTraP2's limit on the Fermi function's argument (fd._FD_XMAX) set to 60. For the second set, our script finds the mean squared velocity at each energy in bins of 0.005 meV, on up to eight randomly shifted k-meshes.", "BoltzTraP2 interpolated the bands from 659 k-points that symmetry leaves distinct, and misses further points near the edges by about 1 meV. The crystal's lattice planes lie up to 10.7 Å apart, so each k-point near a band edge was put on a line of 16 across the zone, at right angles to those planes. As a check, the sums were repeated with lines of half as many, and with a Fourier series that is smoother from one line to the next, each time with other random shifts. That changes the given tables of Seebeck coefficients and conductivities by 5% or less, with a coefficient's size taken as at least 86 μV/K and at most 500.", "The undoped crystal's own electrons and holes change the coefficient by 10 μV/K or more up to 10¹⁸ per cm³ at 900 K, and the second set's often at heavier doping and lower temperature too. Those values hang on the gap, and on giving electrons and holes the same relaxation time.", "The undoped values hang on the gap, and the coefficient above all on the assumption that electrons and holes have the same relaxation time. At 300 and 600 K so few carriers cross the gap that they aren't given.", "The highest power factor is sought among the dopings of 10¹⁷ to 10²¹ per cm³ that give the coefficient the carriers' own sign, and leave the Fermi level within 0.5 eV of the gap. At 600 and 900 K it is still rising at one of those limits."]}, "run_times": {"this_property": ["r²SCAN+SOC single point with band energies, 5 runs (24 atoms, 64 k-points): from 36 s (bands at 6 k-points) to 85 s (bands at 53 k-points) on 16 vCPUs (Intel Xeon), summing to 4.7 min.", "Gaussian-process model of a hybrid's correction to the bands, 3 runs: 1 to 2 s each on 4 vCPUs (AMD EPYC), summing to 5 s.", "HSE06+SOC single point with band energies, 4 runs (24 atoms, 15 k-points, light settings): from 2.0 min (bands at 6 k-points) to 3.1 min (bands at 9 k-points) on 32 vCPUs (Intel Xeon), summing to 10 min.", "r²SCAN+SOC single point with band energies, 8 runs (24 atoms, 64 k-points): from 72 s to 3.9 min (both of those: bands at 67 k-points) on 16 vCPUs (Intel Xeon), summing to 18 min.", "BoltzTraP2, band interpolation and Boltzmann transport, 3 runs (24 atoms, 13 bands): from 16 s (335 irreducible k-points) to 25 s (659 irreducible k-points) on 4 vCPUs (AMD EPYC), summing to 64 s.", "BoltzTraP2, band interpolation and search for valleys (24 atoms, 13 bands, 130 irreducible k-points): 4 s on 4 vCPUs (AMD EPYC).", "Together these used 12 vCPU-hours."]}}